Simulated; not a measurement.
{"formula": "AgCu2AsS4", "space_group": "I-42m", "property": "point defect", "of": {"defect": "S vacancy"}, "method": {"name": "HSE06 supercell at one k-point, with the atoms held where r²SCAN left them after a search in PBEsol, and corrected for its size", "program": "VASP 6.6.1, with our DFT code for the band gap and the permittivities, and pydefect 0.10.1 for the correction", "known_error": "Seven anion vacancies' levels were 0.5 eV from measured ones on average."}, "notes": ["VASP then ran HSE06 on one of the defect's structures and on the perfect cell, with the atoms held. Those are the states that were stable in r²SCAN or might become so, and the hybrid hasn't tested any other charge. The valence-band top is the perfect cell's highest level, moved by r²SCAN's step from its k-point to the true top, and the gap of 1.2 eV is HSE06's by our DFT code.", "The remaining notes are on the crystal's structure and ground state.", "r²SCAN puts Cu's and Ag's filled d levels too high, so such a compound's gap is typically 0.6 to 1.1 eV too narrow, and can close."], "caution": "Some of these results are doubtful; see the notes after them.", "values": {"host_band_gap_eV": 1.2, "stable_charges": [0], "further_charges_may_be_stable": true, "transition_levels": []}, "structure": {"cell": {"a": 5.53, "c": 10.172}, "sites": [["Ag", "2a", 0, 0, 0], ["Cu", "4d", 0, 0.5, 0.25], ["As", "2b", 0, 0, 0.5], ["S", "8i", 0.2265, 0.2265, 0.3661]], "relaxed_in": "r²SCAN", "starting_structure": "a calculated one from the Alexandria database"}, "ground_state": {"method": "r²SCAN", "program": "our DFT code", "energy_above_hull_meV_per_atom": 21, "magnetic_order": "none"}, "notes_on_the_results": {"notes": ["Charges from +2 to 0 were calculated, in a supercell of 48 atoms whose images lie 10.1 Å apart. There, at one mean-value k-point, away from Γ, VASP relaxed six defect structures with PBEsol, and then, with r²SCAN, the best at each charge that the defect held. A relaxation stops, often at its first step in the second functional, once it is predicted to gain under 4 meV more in the first or 8 meV in the second, and that gain is counted. One that runs out of steps may have up to 50 meV left. The size correction (after Kumagai and Oba) uses a static permittivity of 12.1 to 13.4 by axis, from our DFT code's perturbation theory with r²SCAN. That functional gives this crystal a direct gap of only 0.41 eV, so the permittivity is a rough one, from a coarse k-mesh that avoids the points of high symmetry.", "The defect is neutral at every Fermi level, with no level found in the gap. No positive state was found to be stable in the gap. No negative state was found to be stable in the gap.", "Counting from the valence-band top, the study from r²SCAN's energies, in the same gap, has no level in the gap.", "At a charge of 0, its nearest As (at first 2.23 Å away) moves about 0.25 Å inwards, its 2 nearest Cu (at first 2.29 Å away) move about 0.7 Å outwards, and its nearest Ag (at first 2.54 Å away) moves about 0.5 Å outwards.", "No run was made at a negative charge, since the search stops where PBEsol shows no level of the defect's own for more electrons, so such a state isn't ruled out."]}, "run_times": {"this_property": ["Our DFT code, r²SCAN single point (8 atoms, 75 k-points): 4 s on 4 vCPUs (AMD EPYC 9R45).", "Our DFT code, HSE06 single point with band energies (8 atoms, 5×5×5 k-mesh, bands at 1 k-point): 59 s on 16 vCPUs (AMD EPYC).", "Our DFT code, r²SCAN single point with band energies (8 atoms, 147 k-points, bands at 4 k-points): 10 s on 4 vCPUs (AMD EPYC).", "Our DFT code, r²SCAN DFPT permittivity and Born charges with their ground state (8 atoms, 75 k-points): 13 min on 4 vCPUs (Intel Xeon Platinum 8488C).", "Our DFT code, r²SCAN DFPT Γ-point phonons with their ground state (8 atoms, 75 k-points): 22 min on 4 vCPUs (Intel Xeon 6975P-C).", "pydefect, finite-size charge corrections, 3 runs: 2 s each on 4 vCPUs (Intel Xeon), summing to 6 s.", "Its runs, timed or not, include those on the perfect crystal, and the semilocal search for the defect's structures."]}}